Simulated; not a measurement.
{"formula": "SrLa2Co3O9", "space_group": "P-1", "property": "Bader charges", "method": {"name": "r²SCAN+U (U = 2.3 eV on Co), with Bader's analysis of the density", "program": "our DFT code", "known_error": "In our tests on over 100 crystals, our DFT code's and VASP's mean charges of an element differed by 0.01 e in the median, and by about 0.3 e at most, in perchlorates, where our DFT code's match a calculation with all the electrons."}, "notes": ["Sites are numbered by element in the order of the structure's list, and are given only where an element's atoms differ by 0.05 e or more.", "A Bader charge is not an oxidation state: in a salt it's usually smaller, and in an alloy it also counts how the atoms share the space.", "Our own script averages the atoms' charges, and gives any maximum of the density on a bond between two like atoms of a non-metal or metalloid to those atoms.", "The remaining notes are on the crystal's structure and ground state.", "In our tests on oxides, the gap in r²SCAN with a U missed measured ones by 0.5 eV on average, and was about as often too wide as too narrow.", "r²SCAN+U can choose the wrong magnetic order, or give one to a crystal that really has none.", "With a U, an order of the d orbitals can distort a crystal far more than it really does."], "structure": {"cell": {"a": 5.428, "b": 5.458, "c": 13.2, "alpha": 89.03, "beta": 88.75, "gamma": 60.77}, "sites": [["Sr", "2i", 0.0022, 0.0016, 0.2469], ["La", "2i", 0.3323, 0.3342, 0.5863], ["La", "2i", 0.3341, 0.3343, 0.0835], ["Co", "1a", 0, 0, 0], ["Co", "1b", 0, 0, 0.5], ["Co", "2i", 0.3341, 0.3334, 0.3337], ["Co", "2i", 0.3351, 0.3307, 0.8339], ["O", "2i", 0.0133, 0.4593, 0.2548], ["O", "2i", 0.1219, 0.2143, 0.9154], ["O", "2i", 0.1318, 0.6471, 0.4192], ["O", "2i", 0.2098, 0.1204, 0.4198], ["O", "2i", 0.219, 0.6624, 0.9229], ["O", "2i", 0.3298, 0.8921, 0.0806], ["O", "2i", 0.3494, 0.7791, 0.582], ["O", "2i", 0.4685, 0.5408, 0.2515], ["O", "2i", 0.4681, 0.9847, 0.7455]], "relaxed_in": "r²SCAN+U (U = 2.3 eV on Co)", "starting_structure": "a calculated one from the Materials Project"}, "values": {"mean_charges_e": {"Sr": 1.62, "La": 2.17, "Co": 1.67, "O": -1.22}, "charges_of_unlike_sites_e": {"Co1": 1.54, "Co2": 1.74, "Co3": 1.65, "Co4": 1.73, "O1": -1.21, "O2": -1.22, "O3": -1.22, "O4": -1.19, "O5": -1.26, "O6": -1.26, "O7": -1.22, "O8": -1.19, "O9": -1.21}, "mean_basin_volumes_Å3": {"Sr": 15.0, "La": 16.9, "Co": 7.0, "O": 11.2}}, "ground_state": {"method": "r²SCAN+U", "program": "our DFT code", "energy_above_hull_meV_per_atom": 10, "magnetic_order": "ferromagnetic", "kind_of_order_is_decided_in_this_method": false}, "notes_on_the_results": {"notes": ["The remaining notes are on the crystal's structure and ground state.", "The crystal's relaxation began in space group C2/m with 30 atoms in the primitive cell, and didn't keep that symmetry."]}, "run_times": {"this_property": ["Our DFT code, r²SCAN+U single point with Bader charges (60 atoms, 96 k-points, spin-polarised): 10 min on 32 vCPUs (Intel Xeon)."]}}